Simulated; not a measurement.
{"formula": "NiFe5(PO4)6", "space_group": "P1", "property": "effective masses", "method": {"name": "r²SCAN+U without spin–orbit coupling or phonons, as the bare bands' conductivity masses, averaged over each edge's carriers at 300 K", "program": "The DFT code and BoltzTraP2 26.3.1"}, "notes": ["A carrier's mass is the harmonic mean over directions.", "The distance to the next band is the least at one k-point, among the states within 0.1 eV of the edge.", "The moments are held in their order, which a real crystal may have lost at 300 K. Another order, even of nearly the same energy, can halve or double a heavy mass.", "Values are capped at 50 mₑ. A heavier mass is only rough, and the interpolation's noise can make it far too light.", "These masses can depend strongly on the U, and with the same U two codes differed by a quarter in one of our tests. Real carriers in such a crystal may hop as small polarons, which are left out.", "The remaining notes are on the crystal's structure and ground state.", "A non-collinear magnetic order, of which none was calculated, may be lower.", "In our tests on oxides, the gap in r²SCAN with a U missed measured ones by 0.5 eV on average, and was about as often too wide as too narrow.", "r²SCAN+U can choose the wrong magnetic order, or give one to a crystal that really has none.", "With a U, an order of the d orbitals can distort a crystal far more than it really does."], "caution": "Some of these results are doubtful; see the notes after them.", "structure": {"cell": {"a": 8.306, "b": 8.315, "c": 8.346, "alpha": 61.71, "beta": 62.09, "gamma": 62.06}, "sites": [["Ni", "1a", 0, 0, 0], ["Fe", "1a", 0.2096, 0.2013, 0.217], ["Fe", "1a", 0.3586, 0.3512, 0.3573], ["Fe", "1a", 0.5028, 0.4999, 0.505], ["Fe", "1a", 0.7107, 0.7057, 0.7131], ["Fe", "1a", 0.8544, 0.8556, 0.8615], ["P", "1a", 0.1051, 0.3991, 0.8108], ["P", "1a", 0.3051, 0.897, 0.6111], ["P", "1a", 0.4038, 0.8062, 0.1086], ["P", "1a", 0.606, 0.3046, 0.9103], ["P", "1a", 0.8078, 0.1017, 0.4058], ["P", "1a", 0.906, 0.6037, 0.3116], ["O", "1a", 0.0271, 0.2478, 0.8428], ["O", "1a", 0.1021, 0.9155, 0.763], ["O", "1a", 0.1074, 0.4466, 0.2993], ["O", "1a", 0.1793, 0.3435, 0.9696], ["O", "1a", 0.2487, 0.8561, 0.0325], ["O", "1a", 0.2622, 0.4074, 0.6114], ["O", "1a", 0.2977, 0.1001, 0.4561], ["O", "1a", 0.3417, 0.7454, 0.5358], ["O", "1a", 0.369, 0.9575, 0.1836], ["O", "1a", 0.4148, 0.602, 0.2646], ["O", "1a", 0.4502, 0.2931, 0.1111], ["O", "1a", 0.4629, 0.8442, 0.6868], ["O", "1a", 0.5276, 0.3591, 0.7544], ["O", "1a", 0.6041, 0.2584, 0.4229], ["O", "1a", 0.6088, 0.788, 0.9562], ["O", "1a", 0.689, 0.4531, 0.8702], ["O", "1a", 0.7485, 0.5305, 0.3563], ["O", "1a", 0.7558, 0.1009, 0.9226], ["O", "1a", 0.792, 0.9474, 0.6108], ["O", "1a", 0.8486, 0.0336, 0.2495], ["O", "1a", 0.8643, 0.6766, 0.4667], ["O", "1a", 0.9204, 0.7574, 0.109], ["O", "1a", 0.9545, 0.602, 0.7978], ["O", "1a", 0.9623, 0.1756, 0.3678]], "relaxed_in": "r²SCAN+U (U = 2.4 eV on Ni and 2.5 eV on Fe)", "starting_structure": "a calculated one from the Materials Project"}, "values": {"electron_mass_mₑ": "over 50", "electron_masses_by_direction_mₑ": {"at 15° from [01−1]": 32, "at 16° from a": "over 50", "at 7° from [1−1−1]": "over 50"}, "electron_density_of_states_mass_mₑ": 14, "effective_density_of_conduction_states_at_300_K_per_cm3": 1.3e+21, "distance_to_the_next_conduction_band_of_its_spin_eV": 1.54, "hole_mass_mₑ": 15, "hole_masses_by_direction_mₑ": {"at 8° from [10−1]": 11, "at 8° from the normal to the ac plane": 14, "at 10° from [101]": 25}, "hole_density_of_states_mass_mₑ": 12, "effective_density_of_valence_states_at_300_K_per_cm3": 1.1e+21, "distance_to_the_next_valence_band_of_its_spin_eV": 0.0}, "ground_state": {"method": "r²SCAN+U", "program": "dft", "energy_above_hull_meV_per_atom": 71, "magnetic_order": "antiferromagnetic", "kind_of_order_is_decided_in_this_method": false}, "notes_on_the_results": {"notes": ["Electrons: 31.5 mₑ at 15° from [01−1], 89 at 16° from a and 780 at 7° from [1−1−1], with a harmonic mean of 68. Their density-of-states mass, with all bands and valleys, is 14.2 mₑ. At the edge's own wavevector, the next band of its spin lies 1.63 eV higher. Among the states within 0.1 eV of the edge, that vertical distance falls to about 1.54 eV.", "The gap of these bands, 0.28 eV, is well under HSE06's, 1.47, but HSE06 can overstate the gaps of such compounds, so either may be the nearer.", "The real crystal may be a metal, without these band edges.", "The magnetic cell is twice as large as the crystal's primitive cell. That folds the bands, so the next band can be the same one, brought from another wavevector.", "The remaining notes are on the crystal's structure and ground state.", "The crystal's relaxation began in space group R3 with 36 atoms in the primitive cell, and didn't keep that symmetry.", "The magnetic order is undecided, since the runs disagree on how the lowest states rank.", "Against the structure on which the magnetic orders were first compared, the lowest one's relaxation shifts atoms by up to 0.13 Å."], "on_the_method": {"known_error": "We have no test on magnets or on bands as narrow as its electrons' and holes', whose masses depend strongly on the functional and the U, and whose real carriers often hop as small polarons."}}, "run_times": {"this_property": ["r²SCAN+U single point with band energies, 9 runs (72 atoms, 60 k-points, spin-polarised): from 2.2 min (bands at 2 k-points) to 10 min (bands at 160 k-points) on 16 vCPUs (AMD EPYC), summing to 64 min.", "BoltzTraP2, band interpolation and Boltzmann transport (72 atoms, 32 bands, 326 irreducible k-points): 7 s on 4 vCPUs (Intel Xeon).", "Together these used 17 vCPU-hours."]}}